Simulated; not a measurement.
{"formula": "CsLiSO3·2H2O", "space_group": "Cm", "property": "second-order optical susceptibility", "method": {"name": "r²SCAN perturbation theory to third order, for the electrons at low frequency with the ions held", "program": "The DFT code, with our own scripts for the figures over directions", "known_error": "In our tests on 17 crystals with gaps over 1.5 eV in r²SCAN, a main entry was typically 15% from the one measured with infrared light and at worst 3 times it, in NaNO₂, and small entries were far rougher."}, "notes": ["The response has local fields but no excitons, and keeps r²SCAN's own gap, which is about 5.1 eV on its k-mesh, though a mesh can miss the band edges.", "d is half of χ⁽²⁾, in Voigt's notation with x along a, y along b and z normal to both. Symmetry, and Kleinman's at low frequency, gives the entries that aren't listed, and all change sign in the inverted crystal.", "A powder's d is Kurtz and Perry's root mean square over orientations, which ignores phase matching. The largest d is a size, without its sign.", "Miller's ratio is the powder's d over the cube of the mean linear susceptibility.", "The groups that contain hydrogen are held in one orientation here. In a real crystal such groups often turn or are disordered, which can average their share of the effect away.", "The remaining notes are on the crystal's structure and ground state.", "The gap in r²SCAN is typically 20 to 30% too narrow, by our tests."], "values": {"powder_d_pm_per_V": 0.84, "largest_d_with_pump_and_harmonic_polarised_alike_pm_per_V": 1.43, "light_polarised_for_that_d": "at θ = 71° from z and φ = 0° from x", "d_pm_per_V": {"d11": -1.2, "d12": 0.93, "d32": 0.61, "d31": -0.44, "d13": -0.1, "d33": 0.02}, "refractive_indices_for_light_polarised": {"at θ = 27° from z and φ = 0° from x": 1.534, "at θ = 63° from z and φ = 180° from x": 1.548, "along b": 1.554}, "miller_ratio_pm_per_V": 0.313}, "structure": {"cell": {"a": 11.914, "b": 5.655, "c": 4.766, "beta": 108.67}, "sites": [["Cs", "2a", 0, 0, 0], ["Li", "2a", 0.3216, 0, 0.3788], ["H", "2a", 0.5413, 0, 0.4515], ["H", "2a", 0.5417, 0, 0.7859], ["H", "4b", 0.2363, 0.1347, 0.7816], ["S", "2a", 0.7405, 0, 0.2804], ["O", "2a", 0.2247, 0, 0.6454], ["O", "2a", 0.4903, 0, 0.5781], ["O", "2a", 0.6044, 0, 0.1691], ["O", "4b", 0.2763, 0.2841, 0.1341]], "relaxed_in": "r²SCAN", "starting_structure": "a measured one from the Crystallography Open Database"}, "ground_state": {"method": "r²SCAN", "program": "dft", "energy_above_hull_meV_per_atom": 45, "magnetic_order": "none"}, "run_times": {"this_property": ["r²SCAN DFPT Raman tensors and χ⁽²⁾ with their ground state (12 atoms, 36 k-points, 80-point k-mesh for the density and further k-points of its own for the field's response): 41 s on 16 vCPUs (AMD EPYC)."]}}